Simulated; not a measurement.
{"formula": "CaLaFeTaO6", "space_group": "Pc", "property": "band gap and magnetic moments under pressure", "method": {"name": "r²SCAN+U (U = 2.5 eV on Fe), from cells of slightly less and more volume with the shape and atoms relaxed, at 0 K", "program": "dft", "known_error": "In our tests of r²SCAN on nine mostly stiff crystals without moments, the gap's dE/d ln V was on average 1.0 eV from the measured one and its dE/dP 7 meV per GPa, though a soft crystal's error per GPa can be many times that, and those tests say nothing of a magnet's slopes."}, "notes": ["The slopes leave out spin–orbit coupling, which can change them.", "The remaining notes are on the crystal's structure and ground state.", "In our tests on oxides, the gap in r²SCAN with a U missed measured ones by 0.5 eV on average, and was about as often too wide as too narrow.", "r²SCAN+U can choose the wrong magnetic order, or give one to a crystal that really has none."], "caution": "The crystal's structure or ground state is in some doubt; see the notes after the results.", "values": {"gap_slope_with_pressure_meV_per_GPa": -27.0, "gap_slope_with_log_volume_eV": 4.2, "least_direct_gap_slope_with_log_volume_eV": 3.59, "log_moment_slope_with_log_volume": 0.01, "hydrostatic_bulk_modulus_GPa": 156}, "structure": {"cell": {"a": 5.588, "b": 5.774, "c": 9.545, "beta": 125.11}, "sites": [["Ca", "2a", 0, 0.1927, 0], ["La", "2a", 0.469, 0.3012, 0.4962], ["Fe", "2a", 0.2345, 0.2504, 0.7487], ["Ta", "2a", 0.7323, 0.2462, 0.2466], ["O", "2a", 0.0659, 0.0559, 0.2953], ["O", "2a", 0.3962, 0.4349, 0.1995], ["O", "2a", 0.4934, 0.0354, 0.6987], ["O", "2a", 0.5884, 0.2763, 0.0026], ["O", "2a", 0.8873, 0.2175, 0.4938], ["O", "2a", 0.9688, 0.4657, 0.7997]], "relaxed_in": "r²SCAN+U (U = 2.5 eV on Fe)", "starting_structure": "a calculated one from the Materials Project"}, "ground_state": {"method": "r²SCAN+U", "program": "dft", "energy_above_hull_meV_per_atom": 0, "band_gap_eV": 2.51, "band_gap_with_spin_orbit_eV": 2.47, "magnetic_order": "antiferromagnetic"}, "notes_on_the_results": {"notes": ["With 2% less and more volume (steps of 0.02 in ln V), and the shape and atoms relaxed, in the same magnetic order, the pressure changes by +3.26 and −2.97 GPa, which is a bulk modulus of 156 GPa. Each 1% of volume changes a by 0.34%, b by 0.42% and c by 0.32%, and the angles too.", "The r²SCAN+U gap changes by −82 meV when squeezed and by +86 meV when stretched, so dE/d ln V is 4.20 eV and dE/dP is −27.0 meV per GPa.", "The least direct gap changes by −70 meV when squeezed and by +74 meV when stretched, so its dE/d ln V is 3.59 eV and its dE/dP is −23.1 meV per GPa.", "The integral of the spin density's size, which is 0.40 μB per atom, changes by −0.01% when squeezed and by +0.01% when stretched, so d ln m/d ln V is 0.01.", "The remaining notes are on the crystal's structure and ground state.", "The lowest calculated mixture of competing phases rests on the fitted energy of Fe, with which that metal's compounds are usually off by 0.1 eV for each of its atoms, and seldom by over 0.3. Alloys and other metal-rich compounds of Fe are left out in r²SCAN+U, and one of them might lower the mixture."]}, "run_times": {"this_property": ["r²SCAN+U relaxation in a fixed cell, 9 runs (40 atoms, 80 k-points, spin-polarised): from 2.0 min (3 steps) to 3.7 min (5 steps) on 16 vCPUs (AMD EPYC), summing to 28 min.", "r²SCAN+U single point with band energies, 3 runs (40 atoms, 80 k-points, spin-polarised): from 82 s (bands at 37 k-points) to 2.5 min (bands at 36 k-points) on 16 vCPUs (AMD EPYC), summing to 6.0 min.", "Together these used 9.1 vCPU-hours."]}}